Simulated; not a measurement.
{"formula": "YMn2Pd9", "space_group": "P4/mmm", "property": "orbital make-up of the electronic states", "method": {"name": "r²SCAN, with Löwdin's projections of the states", "program": "our DFT code", "known_error": "In our tests on 61 crystals, our DFT code and VASP agreed within 0.05 eV on a centre and 1 point on a share nine times in ten, but another choice of orbitals often changes a share by 10 to 60% of itself, and typically moves a centre by 0.1 eV, or by 0.3 for an early metal's d and 0.7 for a metal's p."}, "notes": ["Our DFT code projects the states on free atoms' orbitals, made orthogonal by Löwdin's method, and our own script averages over energy, so counts and shares are approximate.", "A shell's centre is the mean energy of the middle 80% of its filled states, over all its element's atoms, and its marks are the means around their 10% and 90% points. Its count includes its share of the bonds, so a formally empty shell has one too.", "Energies are from the Fermi level, and states are counted down to −12 eV, or −17 for Y 4d. A shell may have gaps between its marks, so its centre is a mean and needn't be a level. Weight in a distant band can pull a mark far out, and the centre too.", "Densities of states are of both spins, and are converged to about 5%, except beside narrow peaks and in dips. Those at the Fermi level are averaged over about 0.1 eV, so beside a steep edge they take in its tail.", "The rest of the states lies in shells that aren't named, such as most elements' outer s, or in no orbital, as between the atoms. Most metals' empty p shells aren't projected on, so their neighbours' counts and shares take in part of that weight.", "The d shell of Y is wide enough to take in part of the neighbours' states, so its weight in the filled states and at the Fermi level can be too high.", "The remaining notes are on the crystal's structure and ground state.", "r²SCAN can give a metal moments that are too large, or that the real one lacks, and can choose the wrong order."], "structure": {"cell": {"a": 3.987, "c": 11.809}, "sites": [["Y", "1a", 0, 0, 0], ["Mn", "2g", 0, 0, 0.3406], ["Pd", "1c", 0.5, 0.5, 0], ["Pd", "2e", 0, 0.5, 0.5], ["Pd", "2h", 0.5, 0.5, 0.3388], ["Pd", "4i", 0, 0.5, 0.1791]], "relaxed_in": "r²SCAN", "starting_structure": "a calculated one from the Alexandria database"}, "values": {"filled_shells": {"Y 4d": {"electrons_per_atom": 2.0, "centre_eV": -2.88, "lower_mark_eV": -4.6, "upper_mark_eV": -0.7}, "Mn 3d": {"electrons_per_atom": 5.4, "centre_eV": -2.95, "lower_mark_eV": -4.6, "upper_mark_eV": -1.1}, "Pd 4d": {"electrons_per_atom": 9.4, "centre_eV": -2.63, "lower_mark_eV": -4.4, "upper_mark_eV": -0.8}}, "states_at_the_fermi_level_per_eV_per_atom": 0.67, "mean_states_per_eV_per_atom_in_ranges_from_the_fermi_level": {"−1.5 to 0 eV": 1.34, "−0.3 to 0 eV": 0.91, "0 to 0.3 eV": 0.5, "0 to 1.5 eV": 0.26}, "shares_at_the_fermi_level_percent": {"Pd 4d": 72, "Mn 3d": 5, "Y 4d": 4, "the rest": 19}, "states_at_the_fermi_level_per_eV_per_atom_of_its_element": {"Y 4d": 0.33, "Mn 3d": 0.2, "Pd 4d": 0.64}}, "ground_state": {"method": "r²SCAN", "program": "our DFT code", "energy_above_hull_meV_per_atom": 18, "magnetic_order": "antiferromagnetic"}, "notes_on_the_results": {"notes": ["Within 1.5 eV of the Fermi level the density of states, per eV and atom and averaged over about 0.1 eV, is highest (2.09) at the lower end of that range. Within 1.5 eV of the Fermi level it is lowest (0.13) at the upper end of that range."]}, "run_times": {"this_property": ["Our DFT code, r²SCAN single point with density of states (24 atoms, 243 k-points, 867-point k-mesh for the density of states, spin-polarised): 92 s on 16 vCPUs (AMD EPYC)."]}}